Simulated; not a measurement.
{"formula": "CaNi(CO3)2", "space_group": "R-3", "property": "dielectric response", "method": {"name": "r²SCAN+U (U = 2.4 eV on Ni) finite displacements for the vibrations and the Born charges, by forces and Berry phases, and HSE06 perturbation theory for the electronic permittivity, at 0 K, in its magnetic order", "program": "dft", "known_error": "In our tests of this method on magnetic insulators in which HSE06 gave a value, most of them with a U, the electronic permittivity was typically 5% from the measured one (12 crystals, whose mean errors reached 10%), and the static one typically 7% (15, many measured at room temperature, whose mean errors reached 21%)."}, "notes": ["Perturbation theory here doesn't take r²SCAN with spin, so the electronic permittivity is HSE06's, on the same structure.", "The indices and the reflectance, at normal incidence, hold well below the gap and above the vibrations, and the polarisability is by Clausius and Mossotti's relation. A single permittivity is a mean over directions, and the single index and the reflectance follow from the mean electronic permittivity. The principal indices are listed lowest first, and the birefringence is their spread.", "Tensors have x along a and y in the plane of a and b, and a Born tensor is that of the atom at its site's listed position, with a row for each direction of the field.", "The listed frequencies are harmonic, at Γ and transverse, with each degenerate set given once. Stability away from Γ wasn't calculated.", "The remaining notes are on the crystal's structure and ground state.", "In our tests on oxides of divalent Mn or Ni, the gap in r²SCAN with a U was mostly too narrow, by up to 1.8 eV.", "r²SCAN+U can choose the wrong magnetic order, or give one to a crystal that really has none."], "caution": "The crystal's structure or ground state is in some doubt; see the notes after the results.", "structure": {"cell": {"a": 4.787, "c": 15.904}, "sites": [["Ca", "3a", 0, 0, 0], ["Ni", "3b", 0, 0, 0.5], ["C", "6c", 0, 0, 0.2412], ["O", "18f", 0.0294, 0.282, 0.2428]], "relaxed_in": "r²SCAN+U (U = 2.4 eV on Ni)", "starting_structure": "a calculated one from the Alexandria database"}, "values": {"static_permittivity": 7.5, "electronic_permittivity": 2.9, "ionic_permittivity": 4.59, "refractive_index": 1.7, "principal_refractive_indices": [1.563, 1.771, 1.771], "birefringence": 0.207, "reflectance_below_the_gap": 0.068, "electronic_polarisability_Å3_per_formula_unit": 9.76, "static_permittivity_tensor": [[8.14, 0, 0], [0, 8.14, 0], [0, 0, 6.21]], "electronic_permittivity_tensor": [[3.14, 0, 0], [0, 3.14, 0], [0, 0, 2.44]], "born_charges_e": [{"site": "Ca", "mean": 2.52, "tensor": [[2.46, 0.17, 0], [-0.17, 2.46, 0], [0, 0, 2.64]]}, {"site": "Ni", "mean": 2.23, "tensor": [[2.39, -0.2, 0], [0.2, 2.39, 0], [0, 0, 1.92]]}, {"site": "C", "mean": 2.34, "tensor": [[3.35, 0.21, 0], [-0.21, 3.35, 0], [0, 0, 0.34]]}, {"site": "O", "mean": -1.57, "tensor": [[-1.43, 0.45, 0.21], [0.58, -2.42, 0.11], [0.17, 0.09, -0.87]]}], "infrared_active_frequencies_cm-1": [152, 161, 230, 270, 328, 348, 728, 856, 1099, 1411], "permittivity_that_each_adds": [1.45, 0.89, 0.28, 0.0, 1.1, 0.33, 0.02, 0.03, 0.0, 0.49], "other_optical_frequencies_cm-1": [185, 236, 314, 374, 723, 862, 1099, 1437], "highest_polar_longitudinal_frequency_cm-1": 1574}, "ground_state": {"method": "r²SCAN+U", "program": "dft", "energy_above_hull_meV_per_atom": 3, "magnetic_order": "ferromagnetic", "kind_of_order_is_decided_in_this_method": false}, "notes_on_the_results": {"notes": ["Of the 4.59 that the ions add to the mean permittivity, 1.45 comes from the vibration at 152 cm⁻¹ (kinetic energy 60% O and 36% Ca), 1.10 from that at 328 cm⁻¹ (57% O, 22% Ni and 14% Ca) and 0.89 from that at 161 cm⁻¹ (68% O, 18% Ca and 10% Ni). The polar vibrations' mean frequency, weighted by what each adds and taken over inverse squares, is 199 cm⁻¹.", "The lowest optical vibration's kinetic energy is 60% O and 36% Ca, and the highest one's 74% C and 26% O.", "The structure's symmetry forbids piezoelectricity.", "For comparison, the crystal was relaxed again and calculated wholly in PBEsol, with a U of 6.2 eV on Ni. Its volume there is 0.5% smaller. Its gap on the k-mesh is then 3.55 eV. That gives a mean electronic permittivity of 3.20 and a static one of 7.97, with the lowest vibration at 153 cm⁻¹. That relaxation, and any run in PBEsol with phonons or Berry phases, count in this record's times, but not in its values.", "The remaining notes are on the crystal's structure and ground state.", "The magnetic order is undecided, since the lowest states are too close to rank with confidence.", "The gap depends on the order: in r²SCAN+U and on the same k-points, another state, with opposed spins and no net moment, has a gap that is 0.10 eV wider."]}, "run_times": {"this_property": ["r²SCAN+U finite-difference Γ-point phonons with their ground state (10 atoms, 98 k-points, spin-polarised): 16 s on one H100 GPU.", "r²SCAN+U single point with Berry-phase polarisation, 8 runs (10 atoms, 5×5×5 k-mesh, spin-polarised): 24 s to 1.8 min each on 4 vCPUs, summing to 8.7 min.", "r²SCAN+U single point with Berry-phase polarisation, 3 runs (10 atoms, 5×5×5 k-mesh, spin-polarised): 5 s each on one H100 GPU, summing to 15 s.", "HSE06 single point (10 atoms, 25 k-points, spin-polarised): 8 s on 16 vCPUs (AMD EPYC).", "HSE06 DFPT permittivity and Born charges with their ground state (10 atoms, 25 k-points, 72-point k-mesh for the field's response in a reduced basis, 256-point k-mesh for the sum of the electric susceptibility, 3×3×3 k-mesh for the exact exchange in that response, spin-polarised): 31 min on 32 vCPUs (Intel Xeon).", "PBEsol+U single point, 2 runs (10 atoms, spin-polarised): 8 s (98 k-points) and 17 s (432 k-points) on 4 vCPUs.", "PBEsol+U relaxation (10 atoms, 98 k-points, spin-polarised, 6 steps): 5 s on 16 vCPUs (AMD EPYC).", "PBEsol+U single point with band energies, 3 runs (10 atoms, 432 k-points, spin-polarised): from 11 s (bands at 75 k-points) to 34 s (bands at 141 k-points) on 4 vCPUs (Intel Xeon), summing to 59 s.", "PBEsol+U DFPT Γ-point phonons, permittivity and Born charges with their ground state (10 atoms, 98 k-points, spin-polarised): 24 s on one H100 GPU.", "Together these used 17 vCPU-hours and 56 s of an H100."]}}